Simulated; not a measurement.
{"formula": "CaLaPtZn", "space_group": "Amm2", "property": "electric field gradients and quadrupole couplings", "method": {"name": "r²SCAN", "program": "dft", "known_error": "These runs use's own PAW data, which differ from the ground state's."}, "notes": ["The gradients are for atoms at rest. Vzz is the tensor's principal value of largest size. A coupling is the size of eQVzz/h, for the isotope's tabulated quadrupole moment Q (Stone, IAEA, INDC(NDS)-0833, 2021).", "Spin–orbit coupling is left out, which can move the gradients at and beside Pt. In our tests it moved some heavy elements' by next to nothing, and Bi's in Bi₂Se₃ by over half.", "We haven't compared a gradient at Pt with measurement, so the known error doesn't cover it."], "caution": "Some of these results are doubtful; see the notes after them.", "structure": {"cell": {"a": 4.216, "b": 4.14, "c": 11.612}, "sites": [["Ca", "2a", 0, 0, 0], ["La", "2b", 0.5, 0, 0.2808], ["Pt", "2a", 0, 0, 0.7212], ["Zn", "2b", 0.5, 0, 0.5735]], "relaxed_in": "r²SCAN", "starting_structure": "a calculated one from the Alexandria database"}, "values": {"sites": {"Ca": {"Vzz_1e21_V_per_m2": 1.26, "asymmetry": 0.85, "isotope": "43Ca", "quadrupole_coupling_size_MHz": 1.24, "highest_NQR_line_MHz": 0.245}, "La": {"Vzz_1e21_V_per_m2": -5.61, "asymmetry": 0.6, "isotope": "139La", "quadrupole_coupling_size_MHz": 27.9, "highest_NQR_line_MHz": 5.76}, "Pt": {"Vzz_1e21_V_per_m2": -31.2, "asymmetry": 0.73, "Vzz_axis": "along c"}, "Zn": {"Vzz_1e21_V_per_m2": 3.75, "asymmetry": 0.04, "isotope": "67Zn", "quadrupole_coupling_size_MHz": 11.1, "highest_NQR_line_MHz": 3.32}}}, "ground_state": {"method": "r²SCAN", "program": "dft", "energy_above_hull_meV_per_atom": 16, "magnetic_order": "none"}, "notes_on_the_results": {"notes": ["By Löwdin's projections in the DFT code, Pt's d orbitals hold 9.10 electrons, and dxy + dx²−y² − (dxz + dyz)/2 − dz² is −0.04, with z along the axis of Vzz. These counts move charge from anions to cations, so they compare only between sites with like neighbours, and to about 0.03 electron. A positive imbalance makes Vzz more positive, but uneven p orbitals, which aren't counted, often outweigh it.", "The gradient at Pt is what is left of large parts that cancel.", "At Ca, La and Zn, a coarser mesh of k-points may change the gradient by up to a quarter, or by 0.04 × 10²¹ V/m² where it is small.", "Where the asymmetry is near 1, Vzz's sign and axis say little."]}, "run_times": {"this_property": ["r²SCAN single point with electric field gradients (4 atoms, 10,164 k-points): 45 s on 16 vCPUs (Intel Xeon).", "r²SCAN single point with electric field gradients on a coarser k-mesh as a check (4 atoms, 3,822 k-points): 57 s on 4 vCPUs (Intel Xeon).", "r²SCAN single point (4 atoms, 2,112 k-points): 56 s on 4 vCPUs (AMD EPYC).", "Together these used 20 vCPU-minutes."]}}